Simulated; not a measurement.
{"formula": "TlCu2(SeO3)2", "space_group": "P-1", "property": "relaxed structure and formation energy", "method": {"name": "r²SCAN", "program": "our DFT code", "known_error": "On oxides and halides in our tests, it missed measured formation enthalpies by 0.07 eV per atom and volumes by 1% on average. Its competing phases and elements may have used any of our builds. Put on one zero, their energies agreed within 0.13 meV per atom in nine of ten, but about one magnetic run in fifty ended in another state."}, "notes": ["DFT took every step of the relaxation. No distortion of lower symmetry was looked for, except any that an order of spins or orbitals brings, so the crystal may be unstable against one.", "The values with spin–orbit coupling rest on a further run, with no atom moved and the spins started along c. All the others leave it out. In our tests on six compounds, our DFT code and VASP differed by 0.01 eV per atom on average in the coupling's effect on the formation energy.", "The hull is built from a list of measured and predicted phases of these elements, in the same method. Most of those were relaxed by a learned potential and then loosely by DFT, which in a few left the potential's cell as it was.", "In our tests the cohesive energies of 22 transition metals missed by 0.4 eV per atom on average, and a compound carries its elements' errors in proportion.", "Without spin–orbit coupling, which lowers free atoms of Tl, Pb, Bi and Po, the cohesive energy is too high.", "A label such as O1 counts that element's sites, in the structure's order.", "The formation energy is relative to hcp Tl, fcc Cu, trigonal Se and O₂ molecules.", "Our list of phases has no other structure of this formula, so none was compared.", "r²SCAN binds monovalent Cu in oxides too weakly against divalent Cu and the metal, by about 0.1 eV for each Cu atom in our test against measurement. So it makes Cu₂O unstable against CuO and Cu, though the real one is stable.", "Without a U, r²SCAN can turn an insulating oxide or halide with moments into a metal.", "r²SCAN can give a metal moments that are too large, or that the real one lacks, and can choose the wrong order."], "caution": "Some of these results are doubtful; see the notes after them.", "values": {"formation_energy_eV_per_atom": -0.734, "energy_above_hull_meV_per_atom": 73, "cohesive_energy_eV_per_atom": 3.64, "band_gap_eV": 0.0, "states_at_fermi_level_per_eV_per_atom": 0.2, "unenhanced_sommerfeld_coefficient_mJ_per_K2_per_mol_of_atoms": 0.46, "density_g_per_cm3": 4.88, "volume_Å3_per_atom": 18.1, "magnetic_order": "ferromagnetic", "kind_of_order_is_decided_in_this_method": false, "net_moment_μB_per_formula_unit": 1.0, "formation_energy_with_spin_orbit_eV_per_atom": -0.715, "band_gap_with_spin_orbit_eV": 0.0, "states_at_fermi_level_with_spin_orbit_per_eV_per_atom": 0.2, "dimensions_of_bonding": 3, "is_polar": false, "nearest_neighbours_Å": {"Se–O": 1.69, "Cu–O": 1.97, "Tl–O": 2.75}, "neighbours": {"Tl": "4 O (2 at 2.75 and 2 at 2.77 Å) [TlO₄ square]", "Cu": "4 O (2 at 1.97, 1 at 1.98 and 1 at 2.04 Å) [CuO₄, with angles of 76 to 160°]", "Se": "3 O (1 at 1.69, 1 at 1.70 and 1 at 1.74 Å) [SeO₃ trigonal pyramid]", "O1": "1 Se at 1.69 Å, 1 Cu at 1.97 Å (Se–O–Cu 126°) and 1 Tl at 2.77 Å", "O2": "1 Se at 1.74 Å and 2 Cu at 1.98 and 2.04 Å", "O3": "1 Se at 1.70 Å, 1 Cu at 1.97 Å (Se–O–Cu 121°) and 1 Tl at 2.75 Å"}, "shortest_distances_of_other_pairs_Å": {"Cu–Cu": 3.18, "Tl–Cu": 3.67}, "lowest_mixture_of_other_formulas": [{"formula": "Tl2Cu3(SeO3)4", "space_group": "P-1", "share_of_atoms": 0.53, "formation_energy_eV_per_atom": -0.827, "structure_is_by_analogy": true}, {"formula": "Cu2O(SeO3)", "space_group": "P2_1/c", "share_of_atoms": 0.318, "formation_energy_eV_per_atom": -0.788, "structure_is_from": "the Materials Project"}, {"formula": "Tl2SeO3", "space_group": "P2_1/c", "share_of_atoms": 0.121, "formation_energy_eV_per_atom": -0.916, "structure_is_from": "OQMD"}, {"formula": "CuSe", "space_group": "P-3m1", "share_of_atoms": 0.03, "formation_energy_eV_per_atom": -0.203, "structure_is_from": "our own calculations"}], "energy_above_that_mixture_meV_per_atom": 73, "lower_form_from_a_second_start": {"space_group": "P-1", "cell": {"a": 10.855, "b": 5.757, "c": 6.302, "alpha": 80.19, "beta": 67, "gamma": 83.74}, "sites": [["Tl", "2i", 0.2168, 0.7835, 0.35], ["Cu", "2i", 0.1672, 0.3335, 0.2109], ["Cu", "2i", 0.4074, 0.3009, 0.714], ["Se", "2i", 0.0709, 0.2838, 0.797], ["Se", "2i", 0.4843, 0.2137, 0.1883], ["O", "2i", 0.0236, 0.5692, 0.7225], ["O", "2i", 0.1432, 0.1825, 0.5355], ["O", "2i", 0.206, 0.3316, 0.8628], ["O", "2i", 0.3664, 0.2859, 0.0598], ["O", "2i", 0.4322, 0.4071, 0.3864], ["O", "2i", 0.4347, 0.9463, 0.3442]]}}, "structure": {"cell": {"a": 6.948, "b": 6.2, "c": 6.079, "alpha": 74.99, "beta": 56.67, "gamma": 65.58}, "sites": [["Tl", "1a", 0, 0, 0], ["Cu", "2i", 0.4351, 0.7451, 0.3489], ["Se", "2i", 0.3217, 0.3178, 0.2655], ["O", "2i", 0.2642, 0.0757, 0.4591], ["O", "2i", 0.4497, 0.4014, 0.3948], ["O", "2i", 0.4235, 0.7969, 1.0217]], "relaxed_in": "r²SCAN", "before_relaxation": {"source": "a calculated one from the Alexandria database", "space_group": "P-1", "cell": {"a": 5.941, "b": 6.281, "c": 6.293, "alpha": 68.71, "beta": 72.48, "gamma": 63.05}, "sites": [["Tl", "1a", 0, 0, 0], ["Cu", "2i", 0.2666, 0.7607, 0.4942], ["Se", "2i", 0.2465, 0.3657, 0.2659], ["O", "2i", 0.1176, 0.1366, 0.4437], ["O", "2i", 0.3681, 0.4037, 0.4695], ["O", "2i", 0.4971, 0.7899, 0.8975]]}}, "notes_on_the_results": {"notes": ["The states at the Fermi level are averaged over about 0.1 eV. Its bands overlap so little that this average may be what gives it most of them, so they and the Sommerfeld coefficient are only rough.", "The crystal's relaxation moved far from the starting structure.", "Through its 4 O, Tl shares corners with 4 Cu and 4 Se. Through its 4 O, Cu shares an edge with 1 Cu, and corners with 2 Tl and 4 Se. Through its 3 O, Se shares corners with 2 Tl and 4 Cu.", "Started from a learned potential's guess instead, DFT relaxes the crystal into another form, with space group P-1 and 16.22 Å³ per atom, which is 15 meV per atom lower, and which the energy above the hull doesn't count. That form is ferromagnetic, with moments of up to 0.44 μB within atomic spheres.", "Neighbours in that form: Tl has 4 O (3 at 2.62 to 2.68 and 1 at 3.06 Å) and 2 Cu at 3.04 and 3.18 Å [TlO₄, all to one side, with angles of 65 to 129°; 1 more O at 3.35 Å]. Cu1 has 4 O at 1.98 to 2.07 Å and 2 Tl at 3.04 and 3.18 Å [CuO₄, with angles of 75 to 164°]. Cu2 has 5 O (4 at 1.97 to 2.06 and 1 at 2.38 Å). Se1 and Se2 have 3 O at 1.70 to 1.74 Å [SeO₃ trigonal pyramid]. O1, O2 and O6 have 1 Se at 1.70 to 1.71 Å, 1 Cu at 1.98 to 2.06 Å (Se–O–Cu 112 to 132°) and 1 Tl at 2.62 to 2.68 Å. O3 and O4 have 1 Se at 1.73 to 1.74 Å and 2 Cu at 2.00 to 2.07 Å. O5 has 1 Se at 1.70 Å, 2 Cu at 1.97 and 2.38 Å and 1 Tl at 3.06 Å. The shortest Cu–Cu distance is 3.22 Å.", "The other values and the later notes are of the crystal, and not of that form.", "The magnetic order is undecided, since the lowest states are too close to rank with confidence.", "It has no gap, as the valence and conduction bands overlap, by at least 0.07 eV.", "With spin–orbit coupling it has no gap, as the valence and conduction bands, of both spins together, overlap by at least 0.08 eV. Without it there is none, as they overlap by at least 0.07 eV. The two overlaps come from different k-points, so a change in them needn't all be the coupling's."]}, "run_times": {"relaxation_and_ground_state": ["The learned potential PET-MAD, first guess at the structure, which DFT may not use (11 atoms): 14 s on 4 vCPUs (AMD EPYC).", "Our DFT code, r²SCAN single point, 4 runs (11 atoms): from 26 s (48 k-points, spin-polarised) to 32 s (4×4×4 k-mesh, spin-polarised) on 4 vCPUs (Intel Xeon), summing to 1.9 min.", "Our DFT code, r²SCAN single point, 76 runs (spin-polarised): from 6 s (11 atoms, 100 k-points, light settings) to 5.2 min (44 atoms, 160 k-points) on 16 vCPUs, summing to 28 min.", "Our DFT code, r²SCAN relaxation, 29 runs (spin-polarised): from 16 s (11 atoms, 100 k-points, 2 steps) to 18 min (44 atoms, 160 k-points, 25 steps) on 16 vCPUs, summing to 69 min.", "Our DFT code, r²SCAN single point (44 atoms, 30 k-points, spin-polarised, light settings): 2.6 min on 16 vCPUs (Intel Xeon).", "Our DFT code, r²SCAN relaxation, unconverged (22 atoms, 48 k-points, spin-polarised, 30 steps): 91 s on 16 vCPUs (AMD EPYC).", "Our DFT code, r²SCAN single point with band energies, 5 runs (11 atoms, 576 k-points, spin-polarised): from 63 s (bands at 15 k-points) to 1.7 min (bands at 601 k-points) on 16 vCPUs (Intel Xeon), summing to 6.2 min.", "Our DFT code, r²SCAN single point with density of states (11 atoms, 100 k-points, 800-point k-mesh for the density of states, spin-polarised): 60 s on 16 vCPUs (Intel Xeon).", "Our DFT code, r²SCAN+SOC single point with density of states (11 atoms, 100 k-points, 800-point k-mesh for the density of states): 7.3 min on 16 vCPUs (Intel Xeon).", "Our DFT code, r²SCAN+SOC single point with band energies (11 atoms, 100 k-points, bands at 21 k-points): 34 s on 16 vCPUs (Intel Xeon).", "Together these used 31 vCPU-hours."]}}